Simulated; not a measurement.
{"formula": "CdS", "space_group": "P6_3mc", "property": "point defect", "of": {"defect": "Li on Cd's site"}, "method": {"name": "HSE06 supercell at one k-point, with the atoms relaxed from where r²SCAN+rVV10 left them after a search in PBEsol, and corrected for its size, with r²SCAN+rVV10's changes of energy in a larger supercell of 96 atoms", "program": "VASP 6.6.1, with our DFT code for the band gap and the permittivities, and pydefect 0.10.1 for the correction", "known_error": "Only two deep acceptors' levels were checked, which were 0.06 and 0.13 eV deeper than measured; those tests had no larger supercell and no relaxation in the hybrid."}, "notes": ["Charges from +1 to −1 were calculated, in a supercell of 48 atoms whose images lie 10.7 Å apart. There, at one mean-value k-point, away from Γ, VASP relaxed ten defect structures with PBEsol, and then, with r²SCAN+rVV10, the best at each charge that the defect held. A relaxation stops, often at its first step in the second functional, once it is predicted to gain under 4 meV more in the first or 8 meV in the second, and that gain is counted. One that runs out of steps may have up to 50 meV left. The size correction (after Kumagai and Oba) uses a static permittivity of 8.5 to 9.1 by axis.", "This Li has no valence electron left to give once the defect's charge is −1, so at +1 the further holes are on the host's atoms, some of which may have formed a new bond. Only the nearest neighbours are listed, so longer bonds may be left out.", "The remaining notes are on the crystal's structure and ground state.", "The gap in r²SCAN+rVV10 is typically 20 to 30% too narrow, by our tests."], "values": {"host_band_gap_eV": 2.23, "stable_charges": [1, -1], "transition_levels": [{"charges": "+1/-1", "above_valence_band_eV": 0.4, "below_conduction_band_eV": 1.83}]}, "structure": {"cell": {"a": 4.145, "c": 6.733}, "sites": [["Cd", "2b", "1/3", "2/3", 0], ["S", "2b", "1/3", "2/3", 0.377]], "relaxed_in": "r²SCAN+rVV10", "starting_structure": "a measured one from the Crystallography Open Database"}, "ground_state": {"method": "r²SCAN+rVV10", "program": "our DFT code", "energy_above_hull_meV_per_atom": 0, "magnetic_order": "none"}, "notes_on_the_results": {"notes": ["VASP then relaxed the perfect cell and three of the defect's structures in HSE06, on the same lattice but without dispersion forces. The perfect cell's atoms hardly moved. The valence-band top is the perfect cell's highest level, moved by r²SCAN's step from its k-point to the true top, and the gap of 2.2 eV is HSE06's by our DFT code.", "With r²SCAN+rVV10, VASP also relaxed the states that are stable or nearly so in a larger supercell, of 96 atoms whose images lie 13.5 Å apart, and corrected them likewise. That changed their energies by +0.07 eV at +1, −0.06 eV at 0 and −0.01 eV at −1. HSE06 wasn't run in that cell, and its energies at those charges are given the same changes.", "As the Fermi level rises through the gap, the defect's charge goes from +1 to −1. (+1/−1) lies 0.40 eV above the valence-band top and 1.83 eV below the conduction-band bottom. It takes more than one electron at once (negative U), and there the charge 0 lies 0.26 eV higher by a hydrogen-like estimate.", "Counting from the valence-band top, the study from r²SCAN+rVV10's energies, in the same gap, has (+1/−1) at 0.23 eV.", "At a charge of −1, it has 4 S at 2.44 Å, where Cd had 4 S at 2.53 Å. At a charge of +1, it has 4 S at 2.30 to 2.42 Å, where Cd had 4 S at 2.53 Å, and lies 0.5 Å off the site, and 2 S atoms have moved 1.1 Å off their sites.", "In HSE06 some of the charge is in a band at a charge of 0, so that state is left out.", "The defect's own relaxation in HSE06 gained 0.01 eV at +1 and 0.00 eV at −1."]}, "run_times": {"this_property": ["Our DFT code, r²SCAN single point, 2 runs (4 atoms): 6 s (144 k-points) and 8 s (486 k-points) on 4 vCPUs (AMD EPYC).", "Our DFT code, r²SCAN single point with band energies, 3 runs (4 atoms): from 5 s (144 k-points, bands at 3 k-points) to 6 s (245 k-points, bands at 4 k-points) on 4 vCPUs (AMD EPYC), summing to 17 s.", "Our DFT code, HSE06 single point (4 atoms, 144 k-points): 10 s on 16 vCPUs (AMD EPYC).", "Our DFT code, r²SCAN DFPT Γ-point phonons, permittivity and Born charges with their ground state (4 atoms, 196 k-points, 600-point k-mesh for the density and further k-points of its own for the field's response): 61 s on 4 vCPUs (AMD EPYC).", "pydefect, finite-size charge corrections, 21 runs: 2 to 4 s each on 4 vCPUs (Intel Xeon), summing to 48 s.", "Its runs, timed or not, include those on the perfect crystal, and the semilocal search for the defect's structures."]}}